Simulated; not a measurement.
{"property": "formation energy and charge levels of a defect in a 2D semiconductor or insulator", "host": "monolayer WSSe (Janus 2H)", "formula": "WSSe", "defect": "an adatom of Cl on the Se face", "symbol": "Cl_ad", "series": ["Adatoms on the Se face, in monolayer WSSe, with what is put in changing", "Monolayers with Cl as an adatom, with the host changing"], "method": "Plane-wave PAW DFT in our DFT code, on a free-standing monolayer that repeats only in its plane, with no symmetry and no vibrations. r²SCAN+rVV10 made 87 rough relaxations in a cell of 48 sites at one k-point, from different sites, remade bonds, random moves and net spins, and from the lowest neutral shapes among 120 relaxations in the learned potential PET-MAD and in another. r²SCAN+rVV10 relaxed the lowest few at each charge in the main cell of 108 sites at Γ, and HSE06, which has no dispersion here, relaxed the lowest few of those, and each charge's shape at the next. r²SCAN+rVV10 also tried HSE06's lowest. rev-vdW-DF2 relaxed only r²SCAN+rVV10's lowest, or failing that HSE06's. Each of these three functionals has its own lattice, which is held. Forces were brought under 0.025 eV/Å. The charges from −2 to +2 were tried. The screened hybrid is a single point on HSE06's structure. It is r²SCAN with a share of exact exchange that follows the sheet's calculated screening, from 7% at short range to 100% at long range. Spin–orbit coupling is only in the values that name it, which are single points with any moment along the normal. Each listed charge's lowest state in the main cell was tested by our DFT code's search for lower electronic states. A charged cell is corrected to a lone defect by our own form of the dielectric-slab correction (after Komsa and others, Phys. Rev. X 4, 031044), with r²SCAN+rVV10's static polarisabilities and the far atoms' potentials. The large cell has 243 sites.", "lab_check_and_known_error": "This kind missed its lab check for levels, sites and ionisation energies, and passed it for the type of doping. The levels were measured by tunnelling in Mo and W dichalcogenides on substrates, while these sheets are free, and are themselves uncertain by 0.1 to 0.35 eV. With spin–orbit shifts added, HSE06's one-electron levels missed 21 measured depths by 0.30 eV on average (14% of the gap, against a mark of 10%), mostly by being shallower, and ordered 87% of clearly different pairs rightly. Its charge transition levels missed 12 by 0.29 eV (15%), the screened hybrid's by 0.27 (14%), and both ordered only 55% rightly. HSE06 had the measured type of doping in 24 of 26 cases, and the site, shape or spin in 10 of 14, some of them measured on thicker crystals, and two hosts' ionisation energies missed by 3% on average. Before doubtful measurements were set aside those were 25 of 29, 10 of 15 and, for three hosts, 6%. No formation energy was checked against a measurement. In r²SCAN+rVV10, and mostly in Mo and W dichalcogenides, a cell about twice as large moved formation energies and levels by 0.02 eV on average (under 1% of the mean energy or gap), though a shallow carrier's can move by 0.2. In that functional VASP repeated 49 formation energies to 0.02 eV on average (0.7% of their mean size), and 99 levels to under 0.01 eV (0.3% of the gap). In 59 cases from across this kind, a search with three times the starts found an HSE06 state that was over 0.1 eV lower (4% of a typical gap) at 10 of 195 charges, by up to 0.85 eV, though at none in a Mo or W dichalcogenide.", "definitions": "A defect counts as named while its guests stay near their sites and no other atom leaves its own by most of a bond. Other defects of the same atoms, such as swaps, weren't searched in full. Charge transition levels are thermodynamic, between the lowest shapes and spins found at each charge, and include the weakly screened energy of charging a sheet in vacuum. Of the band gaps, only the screened hybrid's and G₀W₀'s have that energy too, so a level just beyond another method's edge (a negative depth) can be inside a free sheet's gap. The screened hybrid's depths can be a few tenths of an eV too large, as its gap is mostly wider than G₀W₀'s and lacks spin–orbit coupling. A substrate or a dielectric would narrow the gap, and make donors and acceptors shallower. A carrier spreads over the cell if its mean weight on the outer half of the atoms is over 60% of that on all. A charge that is only such a carrier isn't counted, and a method that doesn't hold a charge has no value for its levels. A defect that is positive at mid-gap acts as a donor, and one that is negative as an acceptor, while a neutral one may still be a deep trap. There two charges are given where a level lies within 0.1 eV, and a neutral defect's spread carrier counts as given up. The screening length is 2π times the in-plane polarisability. One-electron levels are Kohn–Sham eigenvalues above that method's valence band, aligned by the far atoms with no charge correction. They're among the ten bands on either side of the last filled one, less those that spread over the cell. Without spin or spin–orbit coupling each holds two electrons. HSE06's solid reservoirs have r²SCAN+rVV10's cells, which are scaled to its own minimum unless they hold layers, chains or molecules. In a limit that is rich in one of the host's elements, the monolayer sets the other's, and no further compound is considered. A method in which the monolayer is unstable against its elements has no such limits. Heights count from the bent sheet, and nearest atoms are in Å from the defect's middle, with z along the normal. Moments are Hirshfeld's. A small v is a vacancy.", "notes": ["Cl_ad(+1) is counted, in r²SCAN+rVV10 and the runs that start from it, with another shape. There: One Cl lies 2.36 Å beyond the sheet's outer plane of atoms, in a hollow, with 3 Se at 3.00 Å. No covalent bond's length joins the Cl to the sheet.", "Cl_ad(0) ended with another shape in rev-vdW-DF2 than it started with.", "At the charge +2, r²SCAN+rVV10 didn't hold a further hole at the defect.", "At the charge -2, r²SCAN+rVV10 didn't hold a further electron at the defect.", "In the screened hybrid the charge +1 is stable over less than 0.15 eV, which is within the method's error."], "host_values": {"vacuum": "Energies count from the mean of the two faces' vacuum levels. In HSE06 that of the S face, at positive z, lies 0.74 eV above the Se face's.", "lattice_constants_Å": {"HSE06": [3.222], "r²SCAN+rVV10": [3.234], "rev-vdW-DF2": [3.238]}, "bonds_in_HSE06_Å": {"W–S": [2.41], "W–Se": [2.52]}, "band_gap_eV": {"HSE06": 2.24, "screened hybrid": 2.76, "r²SCAN+rVV10": 1.85, "rev-vdW-DF2": 1.74, "r²SCAN+rVV10 with spin–orbit coupling": 1.58, "G₀W₀ from r²SCAN, on HSE06's structure": 2.54}, "valence_band_from_the_vacuum_eV": {"HSE06": -5.82, "screened hybrid": -6.12, "r²SCAN+rVV10": -5.67, "rev-vdW-DF2": -5.64, "r²SCAN+rVV10 with spin–orbit coupling": -5.43}, "static_screening_length_in_r²SCAN+rVV10_Å": 41.2, "formation_energy_eV_per_formula_unit": {"HSE06": -2.31, "r²SCAN+rVV10": -2.05, "rev-vdW-DF2": -1.95}}, "formation_energy_when_neutral_eV": {"from Cl₂ gas": {"HSE06": 0.66, "r²SCAN+rVV10": 0.36, "rev-vdW-DF2": 0.26, "r²SCAN+rVV10 in the large cell": 0.36}}, "energy_released_as_the_free_neutral_atom_joins_the_sheet_eV": {"HSE06": 0.64, "r²SCAN+rVV10": 0.95, "rev-vdW-DF2": 1.16, "r²SCAN+rVV10 in the large cell": 0.95}, "charge_with_the_Fermi_level_at_mid_gap": {"HSE06": "-1", "screened hybrid": "-1", "r²SCAN+rVV10": "-1", "rev-vdW-DF2": "-1"}, "charges_stable_within_the_gap": {"HSE06": [0, -1], "screened hybrid": [1, 0, -1]}, "charge_transition_levels": [{"transition": "(+1/0)", "caution": "Some of these results are doubtful; see the notes after them.", "from_the_vacuum_eV": {"HSE06": -6.04, "screened hybrid": -6.09, "r²SCAN+rVV10": -6.02, "rev-vdW-DF2": -5.97, "r²SCAN+rVV10 in the large cell": -6.0}, "above_the_valence_band_eV": {"HSE06": -0.22, "screened hybrid": 0.02, "r²SCAN+rVV10": -0.36, "rev-vdW-DF2": -0.33, "r²SCAN+rVV10 in the large cell": -0.34}, "below_the_conduction_band_eV": {"HSE06": 2.46, "screened hybrid": 2.74, "r²SCAN+rVV10": 2.21, "rev-vdW-DF2": 2.08, "r²SCAN+rVV10 in the large cell": 2.19}, "notes_on_the_results": {"caution": ["The defect overlaps its images, so this value depends on the cell's size. In r²SCAN+rVV10 it moves by -0.17 eV from Γ to the zone's boundary. At the charge +1, r²SCAN+rVV10 has another shape or spin than HSE06, and rev-vdW-DF2 starts from that."]}}, {"transition": "(0/-1)", "from_the_vacuum_eV": {"HSE06": -5.03, "screened hybrid": -5.06, "r²SCAN+rVV10": -5.06, "rev-vdW-DF2": -5.09, "r²SCAN+rVV10 with spin–orbit coupling": -5.04, "r²SCAN+rVV10 in the large cell": -5.08}, "above_the_valence_band_eV": {"HSE06": 0.79, "screened hybrid": 1.06, "r²SCAN+rVV10": 0.61, "rev-vdW-DF2": 0.55, "r²SCAN+rVV10 with spin–orbit coupling": 0.38, "r²SCAN+rVV10 in the large cell": 0.58}, "below_the_conduction_band_eV": {"HSE06": 1.45, "screened hybrid": 1.71, "r²SCAN+rVV10": 1.24, "rev-vdW-DF2": 1.2, "r²SCAN+rVV10 with spin–orbit coupling": 1.2, "r²SCAN+rVV10 in the large cell": 1.27}}], "agreement_of_the_methods": "HSE06, r²SCAN+rVV10 and rev-vdW-DF2 agree on the sign of the formation energy from the elements, and span 0.40 eV, or 61% of the largest. HSE06, screened hybrid, r²SCAN+rVV10 and rev-vdW-DF2 agree on its charge at mid-gap. From the vacuum, the 4 functionals' (+1/0) levels span 0.12 eV, or 5% of HSE06's gap. From the vacuum, the 4 functionals' (0/-1) levels span 0.06 eV, or 3% of HSE06's gap.", "states": [{"charge": 1, "method": "HSE06", "net_spin_μB": 0, "structure": "One Cl lies 1.98 Å beyond the sheet's outer plane of atoms, in line with a site of Se along the normal, with 1 Se at 2.16 Å.", "Bader_charges_e": ["Cl -0.27"], "one_electron_levels_in_the_gap_eV": {"HSE06": ["0.99: empty, 34% on Se, 29% on Cl, 28% on W, 9% on S"]}, "charge_correction_eV": 0.78, "nearest_atoms": ["Cl 0.00 0.00 -3.58", "Se -0.01 0.00 -1.42", "Se 3.25 0.00 -1.62", "Se 1.63 -2.82 -1.62", "Se 1.62 2.83 -1.62", "Se -1.64 -2.82 -1.62", "Se -3.26 0.00 -1.62", "Se -1.63 2.83 -1.62"], "next_states_found": [{"higher_by_eV": {"HSE06": 0.24}, "net_spin_μB": 0, "structure": "One Cl lies 2.32 Å beyond the sheet's outer plane of atoms, in a hollow, with 3 Se at 2.97 Å."}]}, {"charge": 0, "method": "HSE06", "net_spin_μB": 1, "structure": "One Cl lies 2.53 Å beyond the sheet's outer plane of atoms, in line with a site of Se along the normal, with 1 Se at 2.59 Å.", "largest_moments_μB": ["Cl 0.52", "Se 0.20", "W 0.06"], "Bader_charges_e": ["Cl -0.38"], "one_electron_levels_in_the_gap_eV": {"HSE06": ["0.82: down, empty, 46% on Cl, 26% on Se, 22% on W, 6% on S"], "r²SCAN+rVV10 with spin–orbit coupling": ["0.16: empty"]}, "nearest_atoms": ["Cl 0.00 0.00 -4.14", "Se -0.20 0.14 -1.56", "Se 1.41 -2.65 -1.62", "Se 3.02 0.14 -1.62", "Se -1.82 -2.65 -1.62", "Se 1.41 2.94 -1.62"], "next_states_found": [{"higher_by_eV": {"HSE06": 0.13}, "net_spin_μB": 1, "structure": "One Cl lies 2.51 Å beyond the sheet's outer plane of atoms, in a hollow, with 3 Se at 3.12 Å. No covalent bond's length joins the Cl to the sheet."}]}, {"charge": -1, "method": "HSE06", "net_spin_μB": 0, "structure": "One Cl lies 2.55 Å beyond the sheet's outer plane of atoms, in a hollow, with 3 Se at 3.14 Å. No covalent bond's length joins the Cl to the sheet.", "Bader_charges_e": ["Cl -0.77"], "one_electron_levels_in_the_gap_eV": {"HSE06": ["0.01 (×2): filled, 84% on Cl, 8% on Se, 6% on W", "0.27: filled, 48% on Cl, 30% on W, 15% on Se, 7% on S"], "r²SCAN+rVV10 with spin–orbit coupling": ["0.02 (×2): filled", "0.17 (×2): filled"]}, "charge_correction_eV": 1.03, "nearest_atoms": ["Cl 0.00 0.00 -4.17", "Se 1.61 0.93 -1.64", "Se 0.00 -1.86 -1.64", "Se -1.61 0.93 -1.64", "Se 3.22 -1.86 -1.62", "Se 0.00 3.72 -1.62", "Se -3.22 -1.86 -1.62"], "next_states_found": [{"higher_by_eV": {"HSE06": 0.1}, "net_spin_μB": 0, "structure": "One Cl lies 2.67 Å beyond the sheet's outer plane of atoms, in line with a site of W along the normal, with 3 Se at 3.23 Å. No covalent bond's length joins the Cl to the sheet."}]}], "lowest_neutral_shapes_of_the_search": [{"method": "r²SCAN+rVV10, roughly, in the small cell", "above_the_lowest_eV": 0.0, "net_spin_μB": 1, "structure": "One Cl lies 2.47 Å beyond the sheet's outer plane of atoms, leaning from its nearest atom, with 1 Se at 2.60 Å."}, {"method": "r²SCAN+rVV10, roughly, in the small cell", "above_the_lowest_eV": 0.07, "net_spin_μB": 1, "structure": "One Cl lies 2.46 Å beyond the sheet's outer plane of atoms, in a hollow, with 3 Se at 3.06 (×2) and 3.13 Å. No covalent bond's length joins the Cl to the sheet."}], "run_times": ["r²SCAN+rVV10 single point in our DFT code (48 atoms): 16 s on 4 vCPUs (AMD EPYC).", "r²SCAN+rVV10 rough relaxations of the search, up to eight in turn, in our DFT code, 17 runs (49 atoms): 81 to 6,341 s each on 4 vCPUs (AMD EPYC, Intel Xeon).", "relaxations with a learned potential, and not DFT (49 atoms): 13 s on one shared H100.", "relaxations with the learned potential PET-MAD, and not DFT (49 atoms): 91 s on 16 vCPUs (Intel Xeon).", "r²SCAN+rVV10 single point in our DFT code, 5 runs (108 to 109 atoms): 33 to 123 s each on 16 vCPUs (AMD EPYC, Intel Xeon).", "r²SCAN+rVV10 relaxation in our DFT code, 10 runs (109 atoms): 42 to 7,300 s each on 16 vCPUs (AMD EPYC, Intel Xeon).", "HSE06 single point in our DFT code (108 atoms): 14 s on one H200.", "HSE06 relaxation in our DFT code, 10 runs (109 atoms): 12 to 34 s each on one H100.", "HSE06 search for a lower electronic state in our DFT code, 3 runs (109 atoms): 34 to 55 s each on one H100.", "r²SCAN+rVV10 search for a lower electronic state in our DFT code, 5 runs (109 atoms): 141 to 654 s each on 16 vCPUs (AMD EPYC, Intel Xeon).", "screened hybrid single point in our DFT code (108 atoms): 34 s on one H200.", "screened hybrid single point with a search for a lower electronic state in our DFT code, 3 runs (109 atoms): 44 to 92 s each on one H100.", "rev-vdW-DF2 single point in our DFT code (108 atoms): 26 s on 16 vCPUs (AMD EPYC).", "rev-vdW-DF2 relaxation with a search for a lower electronic state in our DFT code, 3 runs (109 atoms): 103 to 220 s each on 16 vCPUs (AMD EPYC, Intel Xeon).", "r²SCAN+rVV10 spin–orbit single point in our DFT code (108 atoms): 15 s on one H200.", "r²SCAN+rVV10 spin–orbit single point with a search for a lower electronic state in our DFT code, 3 runs (109 atoms): 21 to 34 s each on one H100.", "r²SCAN+rVV10 single point in our DFT code (243 atoms): 15 s on one H200.", "r²SCAN+rVV10 relaxation in our DFT code, 3 runs (244 atoms): 19 to 28 s each on one H100."]}